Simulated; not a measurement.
{"formula": "MgAu3Ga", "space_group": "Pmmn", "property": "orbital make-up of the electronic states", "method": {"name": "r²SCAN, with Löwdin's projections of the states", "program": "our DFT code", "known_error": "In our tests on 61 crystals, our DFT code and VASP agreed within 0.05 eV on a centre and 1 point on a share nine times in ten, but another choice of orbitals often changes a share by 10 to 60% of itself, and typically moves a centre by 0.1 eV, or by 0.3 for an early metal's d and 0.7 for a metal's p."}, "notes": ["Our DFT code projects the states on free atoms' orbitals, made orthogonal by Löwdin's method, and our own script averages over energy, so counts and shares are approximate.", "A shell's centre is the mean energy of the middle 80% of its filled states, over all its element's atoms, and its marks are the means around their 10% and 90% points. Its count includes its share of the bonds, so a formally empty shell has one too.", "Energies are from the Fermi level, and states are counted down to −12 eV, or −17 for Ga 4s and Ga 4p. A shell may have gaps between its marks, so its centre is a mean and needn't be a level. Weight in a distant band can pull a mark far out, and the centre too.", "Densities of states are of both spins, and are converged to about 5%, except beside narrow peaks and in dips. Those at the Fermi level are averaged over about 0.1 eV, so beside a steep edge they take in its tail.", "These states are calculated without spin–orbit coupling, which would split Au 5d."], "caution": "Some of these results are doubtful; see the notes after them.", "structure": {"origin_choice": 2, "cell": {"a": 4.471, "b": 5.666, "c": 7.201}, "sites": [["Mg", "2a", 0.25, 0.25, 0.1408], ["Au", "2b", 0.25, 0.75, 0.0782], ["Au", "4e", 0.25, 0.0044, 0.7251], ["Ga", "2b", 0.25, 0.75, 0.4304]], "relaxed_in": "r²SCAN", "starting_structure": "a calculated one from the Alexandria database"}, "values": {"filled_shells": {"Au 5d": {"electrons_per_atom": 9.7, "centre_eV": -4.98, "lower_mark_eV": -6.5, "upper_mark_eV": -3.4}, "Ga 4s": {"electrons_per_atom": 1.5, "centre_eV": -6.47, "lower_mark_eV": -9.3, "upper_mark_eV": -1.3}, "Ga 4p": {"electrons_per_atom": 2.5, "centre_eV": -3.62, "lower_mark_eV": -7.4, "upper_mark_eV": -0.4}}, "states_at_the_fermi_level_per_eV_per_atom": 0.32, "mean_states_per_eV_per_atom_in_ranges_from_the_fermi_level": {"−1.5 to 0 eV": 0.31, "−0.3 to 0 eV": 0.36, "0 to 0.3 eV": 0.31, "0 to 1.5 eV": 0.24}, "shares_at_the_fermi_level_percent": {"Ga 4p": 33, "Au 5d": 16, "Ga 4s": 7, "the rest": 43}, "states_at_the_fermi_level_per_eV_per_atom_of_its_element": {"Au 5d": 0.087, "Ga 4s": 0.12, "Ga 4p": 0.54}}, "ground_state": {"method": "r²SCAN", "program": "our DFT code", "energy_above_hull_meV_per_atom": 66, "magnetic_order": "none"}, "notes_on_the_results": {"notes": ["Within 1.5 eV of the Fermi level the density of states, per eV and atom and averaged over about 0.1 eV, is highest (0.37) at −0.25 eV. Within 1.5 eV of the Fermi level it is lowest (0.18) at +1.25 eV.", "The rest of the states lies in shells that aren't named, such as most elements' outer s, or in no orbital, as between the atoms. At the Fermi level it is so large that the named shells are a poor description. Most metals' empty p shells aren't projected on, so their neighbours' counts and shares take in part of that weight."]}, "run_times": {"this_property": ["Our DFT code, r²SCAN single point with density of states (10 atoms, 280 k-points, 1,620-point k-mesh for the density of states): 25 s on 16 vCPUs (AMD EPYC)."]}}